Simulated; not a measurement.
{"formula": "Sr2Au6GaSi", "space_group": "R-3m", "property": "relaxed structure and formation energy", "method": {"name": "r²SCAN", "program": "dft", "known_error": "On alloys and other crystals with few anions or none in our tests, it missed measured formation enthalpies by 0.05 eV per atom and volumes by 1.5% on average. Its competing phases and elements may have used any of our builds. Put on one zero, their energies agreed within 0.13 meV per atom in nine of ten, but about one magnetic run in fifty ended in another state."}, "notes": ["A learned potential took the relaxation's first steps, and DFT finished it. No distortion of lower symmetry was looked for, except any that an order of spins or orbitals brings, so the crystal may be unstable against one.", "The values with spin–orbit coupling rest on a further run, with no atom moved. All the others leave it out.", "The hull is built from a list of measured and predicted phases of these elements, in the same method. Most of those were relaxed by a learned potential and then loosely by DFT, which in a few left the potential's cell as it was.", "In our tests the cohesive energies of 22 transition metals missed by 0.4 eV per atom on average, and a compound carries its elements' errors in proportion.", "The states at the Fermi level are averaged over about 0.1 eV.", "The formation energy is relative to fcc Sr (ferromagnetic in r²SCAN, unlike the real metal; the moments lower that metal by about 8 meV per Sr atom), fcc Au, α-Ga and diamond Si.", "Our list of phases has no other structure of this formula, so none was compared."], "structure": {"cell": {"a": 6.74, "c": 17.364}, "sites": [["Sr", "6c", 0, 0, 0.2833], ["Au", "18h", 0.144, 0.856, 0.1093], ["Ga", "3a", 0, 0, 0], ["Si", "3b", 0, 0, 0.5]], "relaxed_in": "r²SCAN", "before_relaxation": {"source": "a calculated one from the Alexandria database", "space_group": "R-3m", "cell": {"a": 6.803, "c": 17.623}, "sites": [["Sr", "6c", 0, 0, 0.2815], ["Au", "18h", 0.1454, 0.8546, 0.1079], ["Ga", "3a", 0, 0, 0], ["Si", "3b", 0, 0, 0.5]]}}, "values": {"formation_energy_eV_per_atom": -0.533, "energy_above_hull_meV_per_atom": 76, "cohesive_energy_eV_per_atom": 3.7, "band_gap_eV": 0.0, "states_at_fermi_level_per_eV_per_atom": 0.3, "unenhanced_sommerfeld_coefficient_mJ_per_K2_per_mol_of_atoms": 0.72, "density_g_per_cm3": 10.61, "volume_Å3_per_atom": 22.77, "magnetic_order": "none", "formation_energy_with_spin_orbit_eV_per_atom": -0.539, "band_gap_with_spin_orbit_eV": 0.0, "states_at_fermi_level_with_spin_orbit_per_eV_per_atom": 0.31, "dimensions_of_bonding": 3, "is_polar": false, "nearest_neighbours_Å": {"Au–Si": 2.42, "Au–Ga": 2.54, "Sr–Au": 3.46}, "neighbours": {"Sr": "12 Au (3 at 3.46, 6 at 3.53 and 3 at 3.54 Å), 1 Si at 3.76 Å, 3 Ga at 3.99 Å and 3 Sr at 4.26 Å [3 more Si at 4.39 Å]", "Au": "1 Si at 2.42 Å, 1 Ga at 2.54 Å (Si–Au–Ga 156°), 4 Au (2 at 2.91 and 2 at 2.98 Å) and 4 Sr (1 at 3.46, 2 at 3.53 and 1 at 3.54 Å)", "Ga": "6 Au at 2.54 Å", "Si": "6 Au at 2.42 Å and 2 Sr at 3.76 Å [6 more Sr at 4.39 Å]"}, "lowest_mixture_of_other_formulas": [{"formula": "SrAu3Si", "space_group": "P4/nmm", "share_of_atoms": 0.5, "formation_energy_eV_per_atom": -0.606, "structure_is_by_analogy": true}, {"formula": "Sr2Au6Ga3", "space_group": "R-3c", "share_of_atoms": 0.367, "formation_energy_eV_per_atom": -0.605, "structure_is_from": "the Materials Project"}, {"formula": "SrAu5", "space_group": "P6/mmm", "share_of_atoms": 0.067, "formation_energy_eV_per_atom": -0.482, "structure_is_from": "the Materials Project"}, {"formula": "SrAu2", "space_group": "Imma", "share_of_atoms": 0.067, "formation_energy_eV_per_atom": -0.793, "structure_is_from": "the Materials Project"}], "energy_above_that_mixture_meV_per_atom": 76}, "notes_on_the_results": {"notes": ["No lower state came from starting with parallel spins."]}, "run_times": {"relaxation_and_ground_state": ["The learned potential PET-MAD, first guess at the structure, which DFT may not use (10 atoms): 20 s on 4 vCPUs (AMD EPYC).", "r²SCAN single point, 5 runs (10 atoms): from 7 s (162 k-points, light settings) to 22 s (432 k-points) on 4 vCPUs, summing to 70 s.", "r²SCAN relaxation, 2 runs (10 atoms): 10 s (6×6×6 k-mesh, 5 steps) and 10 s (432 k-points, 6 steps) on 16 vCPUs (AMD EPYC).", "r²SCAN single point with band energies (10 atoms, 6×6×6 k-mesh, bands at 111 k-points): 13 s on 16 vCPUs (AMD EPYC).", "r²SCAN single point with density of states (10 atoms, 108 k-points, 864-point k-mesh for the density of states): 11 s on 16 vCPUs (AMD EPYC).", "r²SCAN+SOC single point with density of states (10 atoms, 108 k-points, 864-point k-mesh for the density of states): 26 s on 16 vCPUs (AMD EPYC).", "Together these used 25 vCPU-minutes."]}}